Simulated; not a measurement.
{"formula": "Ca2MgNi3Ge4", "space_group": "P-4m2", "property": "Bader charges", "method": {"name": "r²SCAN, with Bader's analysis of the density", "program": "our DFT code", "known_error": "In our tests on over 100 crystals, our DFT code's and VASP's mean charges of an element differed by 0.01 e in the median, and by about 0.3 e at most, in perchlorates, where our DFT code's match a calculation with all the electrons."}, "notes": ["Sites are numbered by element in the order of the structure's list, and are given only where an element's atoms differ by 0.05 e or more.", "A Bader charge is not an oxidation state: in a salt it's usually smaller, and in an alloy it also counts how the atoms share the space.", "Our own script averages the atoms' charges, and gives any maximum of the density on a bond between two like atoms of a non-metal or metalloid to those atoms.", "Electrons between the atoms, as in an electride, count as an atom's unless the density has a maximum there."], "values": {"mean_charges_e": {"Ca": 1.39, "Mg": 1.55, "Ni": -0.51, "Ge": -0.7}, "charges_of_unlike_sites_e": {"Ge1": -0.17, "Ge2": -0.15, "Ge3": -1.23}, "mean_basin_volumes_Å3": {"Ca": 13.4, "Mg": 6.0, "Ni": 16.6, "Ge": 22.5}}, "structure": {"cell": {"a": 4.129, "c": 10.129}, "sites": [["Ca", "2g", 0, 0.5, 0.2604], ["Mg", "1a", 0, 0, 0], ["Ni", "1b", 0.5, 0.5, 0], ["Ni", "2g", 0, 0.5, 0.6163], ["Ge", "1c", 0.5, 0.5, 0.5], ["Ge", "1d", 0, 0, 0.5], ["Ge", "2g", 0, 0.5, 0.8482]], "relaxed_in": "r²SCAN", "starting_structure": "a calculated one from the Alexandria database"}, "ground_state": {"method": "r²SCAN", "program": "our DFT code", "energy_above_hull_meV_per_atom": 70, "magnetic_order": "none"}, "run_times": {"this_property": ["Our DFT code, r²SCAN single point with Bader charges (10 atoms, 486 k-points): 69 s on 4 vCPUs (Intel Xeon)."]}}